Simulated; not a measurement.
{"material": "amorphous Sb₅₇In₁₁Te₁₈Se₁₄", "family": "selector and phase-change alloys", "design": {"base": "Sb", "second": "In", "second_percent": 11, "third": "Se", "third_percent": 14, "fourth": "Te", "fourth_percent": 18}, "nominal_atomic_percent": {"In": 11.0, "Sb": 57.0, "Se": 14.0, "Te": 18.0}, "method": "One cell of this glass, which learned potentials quenched from the melt and DFT then relaxed. One cell's values scatter about the glass's. The melts were cooled under a load, which was chosen to bring six trial glasses near their measured densities. So fast a quench leaves more disorder than a real glass has, and the composition may really crystallise or unmix. The cells were relaxed in r²SCAN+rVV10 at one k-point, without spin, first by VASP and then more tightly by our DFT code, which moved this cell's atoms by up to 0.18 Å. The density, the neighbours, the spectrum and HSE06's levels are our DFT code's, of the cells as it left them. The moduli, the formation energy and any dielectric constant are VASP's, of the cells as VASP had left them. A cell counts as relaxed if no force is over 0.15 eV/Å. A learned potential proposes how the ions follow a strain or a field, and directions in which it slides are pinned. That can leave one cell's modulus a fifth too high. The moduli are Voigt's averages, an upper bound. Neighbours are counted within 0.4 Å of the sum of their covalent radii but not across four-membered rings, and their means are over the atoms. The mean bond length averages each kind of bond's median. The formation energy is from the elements' crystals and molecules, whose runs had their own cutoff and k-meshes, with no correction. The electrons' responses are plain r²SCAN's. The spectrum is our DFT code's, of independent electrons on a 2×2×2 mesh, with the empty bands raised by HSE06's shift. Tauc's line is fitted where α is 100,000 to 400,000 per cm. The index is at 1550 nm, from that spectrum alone. The index leaves out the defects' absorption, below the Tauc gap or under 0.25 eV in r²SCAN. A nearly gapless cell's index can be a fifth from the others'.", "check_against_measurements": {"summary": "Against measurements on chalcogenide films and glasses, this method's mean error, and its root-mean-square error in a change, were: density 3% low and 4% (32 cases, and 1 with no value); Young's modulus 14% low and 20% (32 cases); index 7% high and 11% (18 cases); dielectric constant κ 4% high and 24% (8 cases, and 2 with no value); Tauc gap 22% low and 29% (27 cases). Over amorphous materials of all sorts, they were 1% high and 2% for 50 bond lengths, and 1% high and 13% for 53 coordination numbers. Between like materials the Tauc gap did no better than predicting no change. There were too few cases to judge dielectric constant κ. No formation energy or thermal conductivity was compared. The check didn't have our DFT code's relaxation, spectra and levels, so the errors with those are untested.", "properties": {"density": {"bar": "met", "least_change_taken_as_resolved": "10%"}, "Young's modulus": {"bar": "missed, with an error in a change of 20%, against a bar of 13% and 44% for predicting no change", "least_change_taken_as_resolved": "22%"}, "refractive index": {"bar": "missed, with an error in a change of 11%, against a bar of 3.5% and 22% for predicting no change", "least_change_taken_as_resolved": "13%"}, "mean bond length": {"bar": "missed, with an error in a change of 2.7% among films, against a bar of 2% and 22% for predicting no change", "least_change_taken_as_resolved": "4%"}, "mean coordination number": {"bar": "missed, with an error in a change of 13% (15% among films), against a bar of 10% and 69% for predicting no change", "least_change_taken_as_resolved": "17%"}}, "failed": {"Tauc gap, between like materials": "an error in a change of 29%, against a bar of 9% and 24% for predicting no change"}}, "atoms_in_the_cell": {"In": 11, "Sb": 57, "Se": 14, "Te": 18}, "density_g_per_cm3": 6.016, "youngs_modulus_gpa": null, "mean_coordination": 2.98, "mean_bond_length_angstrom": 2.856, "formation_energy_ev_per_atom": -0.042, "refractive_index": 5.82, "bulk_modulus_gpa": null, "shear_modulus_gpa": null, "hse06_gap_between_levels_at_gamma_ev": 0.445, "failures": ["It gave no response to a field. The electrons didn't reach self-consistency."], "structure_from_the_learned_potential": {"cubic_cell_side_angstrom": 14.526, "positions_angstrom": {"In": [[14.043, 4.17, 5.792], [6.163, 4.459, 5.598], [6.389, 13.911, 3.14], [2.599, 12.284, 9.71], [8.702, 9.518, 3.2], [4.449, 8.345, 10.184], [13.826, 2.269, 12.441], [8.544, 6.973, 12.45], [6.903, 7.749, 1.358], [6.784, 8.45, 6.63], [3.068, 2.677, 4.704]], "Sb": [[9.309, 1.002, 5.198], [9.163, 4.69, 1.531], [11.258, 13.29, 12.335], [5.794, 1.857, 13.363], [12.322, 9.504, 5.459], [8.615, 9.654, 9.57], [0.741, 8.644, 13.983], [5.483, 0.841, 10.678], [1.093, 8.846, 3.401], [1.032, 9.527, 7.723], [14.515, 7.723, 5.768], [4.261, 10.666, 14.165], [10.823, 3.384, 8.373], [13.524, 11.897, 11.135], [7.603, 2.518, 9.565], [12.409, 14.258, 2.946], [4.848, 14.179, 0.52], [10.748, 10.828, 13.894], [11.734, 9.109, 2.642], [1.797, 1.368, 11.056], [5.097, 10.11, 2.379], [12.552, 9.083, 12.435], [11.898, 2.022, 6.038], [3.632, 7.621, 2.967], [10.571, 12.917, 4.738], [2.39, 11.14, 5.348], [6.724, 12.146, 14.168], [7.203, 12.159, 5.508], [9.131, 3.138, 11.983], [5.017, 4.496, 8.165], [10.525, 7.631, 6.682], [14.371, 0.759, 0.323], [2.36, 2.015, 0.884], [0.862, 4.544, 1.498], [0.151, 4.066, 9.87], [12.662, 11.568, 1.522], [0.417, 8.121, 10.155], [3.002, 6.806, 0.266], [11.317, 8.583, 9.653], [0.978, 11.044, 1.059], [2.609, 5.87, 7.473], [9.495, 12.61, 10.177], [6.872, 12.925, 11.38], [10.253, 0.612, 0.653], [3.7, 2.018, 7.374], [9.21, 6.252, 4.347], [11.336, 3.26, 14.436], [13.855, 7.334, 1.635], [14.47, 14.404, 5.091], [12.039, 6.342, 13.587], [2.35, 5.991, 10.296], [9.073, 0.329, 8.38], [12.952, 3.077, 2.28], [6.397, 13.766, 7.725], [0.644, 12.912, 13.445], [6.663, 4.876, 12.351], [3.117, 13.63, 12.286]], "Se": [[9.542, 7.161, 0.421], [8.3, 9.569, 12.169], [5.151, 3.495, 3.415], [6.55, 6.916, 4.543], [3.489, 8.3, 7.357], [2.009, 9.966, 11.117], [1.533, 4.776, 4.212], [14.511, 11.865, 4.599], [5.322, 10.443, 5.872], [8.792, 4.14, 5.781], [8.997, 9.85, 6.194], [8.429, 0.692, 13.19], [0.205, 13.651, 9.674], [1.948, 0.72, 3.402]], "Te": [[12.85, 5.526, 8.048], [3.534, 12.401, 3.078], [10.69, 5.687, 11.053], [6.115, 1.207, 5.732], [12.56, 10.866, 8.479], [0.056, 5.043, 13.046], [5.506, 11.137, 9.652], [6.396, 4.782, 0.65], [12.204, 13.996, 7.174], [8.993, 12.305, 2.232], [5.126, 8.124, 13.286], [3.189, 3.227, 12.845], [7.2, 7.078, 9.022], [8.456, 1.774, 2.541], [12.14, 5.316, 3.868], [2.99, 13.348, 7.049], [11.802, 1.658, 10.486], [0.747, 2.314, 7.714]]}}, "structure_relaxed_by_dft": {"cubic_cell_side_angstrom": 14.741, "positions_angstrom": {"In": [[13.994, 4.108, 5.8], [6.345, 4.619, 5.767], [6.102, 14.317, 3.437], [2.699, 12.356, 9.987], [8.89, 9.524, 3.335], [4.467, 8.417, 10.39], [14.139, 2.132, 12.255], [8.775, 6.949, 12.772], [6.983, 7.569, 1.518], [6.949, 8.815, 6.916], [3.017, 2.935, 4.724]], "Sb": [[9.471, 0.589, 5.138], [9.532, 4.744, 1.694], [11.32, 13.422, 12.406], [5.703, 1.818, 13.516], [12.62, 9.648, 5.432], [8.946, 9.665, 9.896], [0.806, 8.754, 14.224], [5.523, 0.684, 10.828], [1.237, 9.022, 3.555], [1.031, 9.645, 7.823], [14.73, 7.781, 5.872], [4.617, 10.814, 14.633], [10.67, 3.148, 8.395], [13.647, 12.076, 11.189], [7.543, 2.502, 9.853], [12.696, 14.304, 2.758], [4.886, 14.465, 0.645], [10.777, 10.935, 13.98], [12.015, 9.256, 2.621], [1.788, 1.124, 10.916], [5.306, 10.144, 2.656], [12.743, 9.25, 12.635], [11.818, 1.949, 6.016], [3.751, 7.715, 3.054], [11.052, 12.977, 4.701], [2.545, 11.515, 5.6], [6.977, 12.523, 14.624], [7.344, 12.571, 5.578], [9.173, 3.036, 12.189], [5.089, 4.687, 8.276], [10.657, 7.952, 6.675], [14.556, 0.831, 0.119], [2.326, 2.106, 0.687], [0.806, 4.599, 1.32], [14.556, 4.375, 9.823], [12.923, 11.686, 1.346], [0.523, 8.28, 10.331], [3.068, 6.994, 0.335], [11.682, 8.605, 9.924], [1.039, 11.238, 1.023], [2.803, 6.113, 7.364], [9.5, 12.854, 10.251], [6.918, 13.003, 11.57], [10.337, 0.608, 0.626], [3.59, 2.301, 7.404], [9.299, 6.523, 4.466], [11.423, 3.288, 14.643], [14.242, 7.536, 1.798], [0.085, 0.088, 4.822], [12.317, 6.446, 13.751], [2.279, 6.005, 10.166], [9.023, 0.426, 8.562], [13.19, 3.103, 2.172], [6.267, 14.048, 7.791], [0.518, 13.081, 13.582], [6.872, 4.867, 12.666], [3.026, 13.81, 12.489]], "Se": [[9.764, 7.181, 0.523], [8.528, 9.554, 12.484], [5.131, 3.879, 3.574], [6.727, 7.173, 4.874], [3.552, 8.601, 7.49], [2.131, 10.082, 11.372], [1.234, 4.787, 4.233], [0.197, 12.256, 4.73], [5.52, 10.769, 5.92], [8.962, 4.267, 5.777], [9.185, 10.122, 6.46], [8.45, 0.774, 13.465], [0.179, 13.751, 9.667], [2.185, 0.784, 3.374]], "Te": [[12.677, 5.487, 7.98], [3.644, 12.447, 3.124], [10.989, 5.735, 11.364], [6.059, 1.421, 5.919], [12.707, 10.96, 8.628], [0.056, 4.943, 13.195], [5.627, 11.288, 9.713], [6.783, 4.598, 0.729], [12.328, 14.136, 7.062], [8.833, 12.237, 2.266], [5.24, 8.221, 13.662], [3.148, 3.133, 12.807], [7.457, 7.262, 9.199], [8.61, 1.654, 2.659], [12.203, 5.347, 3.709], [3.035, 13.679, 7.374], [11.919, 1.538, 10.479], [0.561, 2.427, 7.905]]}}, "structure_as_vasp_had_left_it": {"cubic_cell_side_angstrom": 14.74, "positions_angstrom": {"In": [[14.026, 4.129, 5.807], [6.345, 4.551, 5.758], [6.246, 14.252, 3.345], [2.68, 12.376, 9.966], [8.848, 9.557, 3.365], [4.466, 8.435, 10.39], [14.126, 2.153, 12.282], [8.751, 6.967, 12.775], [6.965, 7.549, 1.534], [6.906, 8.776, 6.936], [3.019, 2.894, 4.727]], "Sb": [[9.465, 0.668, 5.179], [9.544, 4.749, 1.688], [11.309, 13.424, 12.431], [5.704, 1.834, 13.482], [12.603, 9.653, 5.456], [8.927, 9.681, 9.876], [0.795, 8.765, 14.215], [5.514, 0.727, 10.774], [1.225, 9.008, 3.554], [1.031, 9.658, 7.832], [14.718, 7.779, 5.888], [4.587, 10.786, 14.586], [10.706, 3.173, 8.385], [13.657, 12.079, 11.232], [7.582, 2.521, 9.822], [12.649, 14.29, 2.782], [4.892, 14.465, 0.617], [10.747, 10.913, 13.985], [11.985, 9.26, 2.636], [1.771, 1.128, 10.926], [5.309, 10.15, 2.62], [12.737, 9.247, 12.634], [11.87, 1.958, 6.011], [3.753, 7.713, 3.048], [10.964, 12.979, 4.712], [2.554, 11.497, 5.572], [6.948, 12.506, 14.545], [7.374, 12.531, 5.596], [9.196, 3.044, 12.184], [5.108, 4.674, 8.286], [10.657, 7.915, 6.698], [14.547, 0.839, 0.148], [2.329, 2.114, 0.718], [0.805, 4.613, 1.363], [14.599, 4.379, 9.856], [12.906, 11.685, 1.355], [0.527, 8.278, 10.344], [3.047, 6.969, 0.334], [11.678, 8.614, 9.905], [1.035, 11.234, 1.054], [2.82, 6.11, 7.37], [9.51, 12.837, 10.258], [6.904, 13.036, 11.54], [10.332, 0.597, 0.63], [3.583, 2.28, 7.426], [9.288, 6.513, 4.467], [11.441, 3.285, 14.632], [14.213, 7.534, 1.786], [0.058, 0.052, 4.852], [12.303, 6.441, 13.749], [2.32, 6.022, 10.186], [9.052, 0.406, 8.542], [13.182, 3.095, 2.192], [6.291, 14.057, 7.78], [0.534, 13.089, 13.605], [6.867, 4.854, 12.657], [3.041, 13.815, 12.489]], "Se": [[9.759, 7.198, 0.534], [8.526, 9.59, 12.483], [5.115, 3.867, 3.54], [6.711, 7.141, 4.872], [3.566, 8.601, 7.479], [2.123, 10.099, 11.377], [1.279, 4.816, 4.23], [0.198, 12.221, 4.689], [5.518, 10.758, 5.894], [8.984, 4.254, 5.77], [9.172, 10.088, 6.525], [8.449, 0.772, 13.447], [0.156, 13.773, 9.687], [2.151, 0.765, 3.358]], "Te": [[12.705, 5.494, 8.014], [3.676, 12.474, 3.106], [10.968, 5.747, 11.345], [6.034, 1.381, 5.845], [12.746, 10.971, 8.634], [0.059, 4.968, 13.203], [5.628, 11.296, 9.693], [6.795, 4.568, 0.729], [12.338, 14.123, 7.054], [8.824, 12.291, 2.239], [5.227, 8.185, 13.64], [3.14, 3.147, 12.82], [7.429, 7.242, 9.245], [8.613, 1.685, 2.661], [12.211, 5.359, 3.73], [3.012, 13.678, 7.341], [11.917, 1.546, 10.48], [0.596, 2.428, 7.921]]}}, "notes_on_the_results": {"why_null": "Values of youngs_modulus_gpa, bulk_modulus_gpa and shear_modulus_gpa that aren't known to be sound are left out."}, "run_times": ["melt and quench on a learned NEP in LAMMPS, and an anneal on PET-MAD-S 1.6, 6 runs (100 atoms): 840 to 1,375 s each on 4 vCPUs (AMD EPYC).", "r²SCAN+rVV10 relaxation in our DFT code, 6 runs (100 atoms): 105 to 167 s each on 8 vCPUs (AMD EPYC).", "r²SCAN optical spectrum and HSE06 levels in our DFT code, 6 runs (100 atoms): 129 to 214 s each on 16 vCPUs (AMD EPYC, Intel Xeon)."]}